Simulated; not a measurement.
{"step": "CNH2* → NH2* + C*", "face": "RuAl(100)", "about": "Part of a network of reactions for the thermal atomic layer deposition of RuAl on itself. The slab was cut from the crystal at rev-vdW-DF2's lattice (a = 2.993 Å), and is 8.8 Å thick, with its lowest 57% of atoms held and Al outermost. In rev-vdW-DF2 it had the lowest surface energy of 8 endings of 5 low-index faces that aren't polar, each in its smallest cell, at chemical potentials midway between those of the film's equilibria with its two neighbouring solids. In rev-vdW-DF2's tests of this slab with Cl, CO and an adatom, a finer k-mesh than the energies' moved an energy of adsorption by up to 0.02 eV (0.9%), a wider cell (where the site was the same) by 0.02 eV (0.9%), and more held layers by 0.02 eV (1.2%), where the percentages are of those energies' mean size.", "method": "Plane-wave PAW DFT in our DFT code. rev-vdW-DF2 made the structures and vibrations, from starts that learned potentials proposed, and r²SCAN+rVV10, optB88-vdW and RPBE are single points on those structures. optB88-vdW is close kin to rev-vdW-DF2, so their agreement shows little, and RPBE has no dispersion, so it binds large fragments too weakly. A star marks what is adsorbed. Each fragment is alone in its cell on a clean face, where a film that grows is crowded and rough. Energies are electronic, with no zero-point energy unless they say so. The slab is Al48Ru36, with its lowest 48 atoms held, in a cell of 1.07 nm² by 25 Å, with a dipole correction. Its k-mesh is 2×2 shifted for structures and 3×3 for energies, which are extrapolated from a Gaussian smearing of 0.2 eV. Each energy had a search for lower electronic states. rev-vdW-DF2's also tested for a magnet, and the other methods have spin only where it found one. Wavenumbers are with the slab held still, so by the reduced mass the stretch of a bond to one of its atoms is too low, by up to about half where that atom is much the lighter. Reactants and products are each at their lowest found, and apart, from runs that aren't among those timed here. Atoms count as bonded within 1.22 times the sum of their covalent radii plus 0.1 Å, and hollows of different stacking aren't told apart.", "search": "The learned potential PET-MAD began 18 scans and 40 guesses with the bonds half made, and refined the lowest, which it also tried at 24 other places. Another learned potential climbed from 32 copies of the lowest tops. DFT tried 2 of the lowest paths, and a lower one may exist. Moves between sites and conformers are taken to be faster than the step. One calculator jumped between all these structures, which is the likely cause of any warning on its trajectory's energy.", "known_errors": ["Against 15 barriers of small molecules on Ru, Rh, Ir and NiAl, derived from measurements (three are those of functionals that match molecular beams, one of them RPBE), the mean absolute error was 0.41 eV (46% of the mean size) in rev-vdW-DF2, 0.50 (55%) in r²SCAN+rVV10, 0.35 (39%) in optB88-vdW and 0.16 (18%) in RPBE. On average rev-vdW-DF2 put the 7 from the gas 0.56 eV (77%) too low, the 5 splittings on the surface 0.29 eV (31%) too low and the 3 recombinations 0.28 eV (22%) too high. In rev-vdW-DF2, 29 differences between them of over 0.2 eV (0.87 on average) were 58% off, and 86% had the right sign. So rev-vdW-DF2 missed our pass mark (0.2 eV and 25%, with differences under 50% off and 85% right in sign). RPBE met it. Trends between faces are barely tested. No measured case had a halogen, a precursor or a large ligand, or was on Mo or a silicide.", "A random 162 steps were searched again on PET-MAD alone, about three times as hard and from another seed. In rev-vdW-DF2 its top was over 0.1 eV lower (about 14% of a typical barrier) in 24, and that much higher in 11. Only 10 of the lower ones were converged saddles that lead to the products, and those were at most 0.5 eV lower.", "As a test of the program alone, VASP made r²SCAN+rVV10 single points on the same structures for 1099 steps of smaller fragments without spin. Its barriers differed from our DFT code's by a mean 0.004 eV (0.6% of their mean size), and by at most 0.03."], "outcome": "The top is a saddle that was converged on DFT's forces, with a negative curvature along its mode. DFT relaxations from its two sides gave the structures before and after it. Those could stop at 0.05 eV/Å, so either may be a shelf and no true minimum.", "top_above_the_reactants_eV": {"rev-vdW-DF2": 0.65, "r²SCAN+rVV10": 0.7, "optB88-vdW": 0.6, "RPBE": 0.62, "range": "0.10 eV, 16% of their mean size (0.10 eV without RPBE)"}, "reaction_energy_eV": {"rev-vdW-DF2": -0.78, "r²SCAN+rVV10": -0.74, "optB88-vdW": -0.87, "RPBE": -0.93, "range": "0.19 eV, 23% of their mean size (0.13 eV without RPBE)", "signs": "agree"}, "rates": {"about": "By transition-state theory, at kT/h over the highest in free energy of the top and the two sides, with no tunnelling, diffusion or count of equivalent paths. Where two fragments meet, a constant is per site, and is to be multiplied by both coverages. The adsorbate's atoms vibrate harmonically on a rigid slab, with imaginary modes and those under 50 cm⁻¹ raised to that, which understates the entropy of what is loosely bound.", "°C": [200, 300, 400], "forward": {"rev-vdW-DF2_zero_point_change_to_the_top_eV": -0.09, "rev-vdW-DF2_prefactor_over_the_top_at_300_°C_per_s": "1.8e+13", "log10_rate_constant_per_s": {"rev-vdW-DF2": [7.2, 8.4, 9.2], "r²SCAN+rVV10": [6.7, 7.9, 8.8], "optB88-vdW": [7.8, 8.8, 9.6], "RPBE": [7.5, 8.6, 9.4], "range": [1.1, 0.9, 0.8], "range_without_RPBE": [1.1, 0.9, 0.8]}}, "backward": {"rev-vdW-DF2_zero_point_change_to_the_top_eV": -0.04, "rev-vdW-DF2_prefactor_over_the_top_at_300_°C_per_s": "1.3e+13", "log10_rate_constant_per_s": {"rev-vdW-DF2": [-1.8, 0.8, 2.7], "r²SCAN+rVV10": [-1.9, 0.8, 2.6], "optB88-vdW": [-2.2, 0.5, 2.4], "RPBE": [-3.1, -0.2, 1.8], "range": [1.3, 1.0, 0.9], "range_without_RPBE": [0.4, 0.3, 0.3]}}}, "in_rev-vdW-DF2": {"apart": {"CNH2*": "C to 3 Al and 1 Ru; N to 1 Al", "C*": "C to 4 Al and 1 Ru", "NH2*": "N to 2 Al"}, "along_the_path": {"before": {"eV_against_the_top_on_the_structures_mesh": -0.64, "parting_C1–N2_Å": 1.52, "bonded": "C to 3 Al and 1 Ru; N to 1 Al"}, "top": {"eV_against_the_top_on_the_structures_mesh": 0.0, "parting_C1–N2_Å": 2.21, "bonded": "C to 3 Al and 1 Ru; N to 1 Al"}, "after": {"eV_against_the_top_on_the_structures_mesh": -0.53, "parting_C1–N2_Å": 3.46, "bonded": "C to 2 Al and 2 Ru; N to 1 Al"}}, "at_the_top": {"bonds_to_the_slab_Å": {"C1–Al(s)": [1.95, 1.98, 2.52], "C1–Ru(s)": [2.16], "N2–Al(s)": [1.89]}, "own_bonds_Å": {"N2–H3": 1.02, "N2–H4": 1.02}, "bader_charge_e": -2.22, "bader_charges_e": {"C1": -1.62, "N2": -1.3, "H3": 0.34, "H4": 0.36}, "work_function_eV": {"clean": 3.36, "with_it": 3.47}, "d_band_centre_of_the_bonded_atoms_when_clean_eV": -1.24, "largest_move_of_a_slab_atom_Å": 0.21, "wavenumbers_cm-1": "233i 144 279 323 475 483 562 611 645 1501 3399 3503", "structure_Å": "C1 0.00 0.00 0.81; N2 0.21 1.87 1.98; H3 1.08 2.04 2.48; H4 -0.51 1.58 2.64; Ru(s) 0.32 0.41 -1.29; Al(s) -1.82 0.02 0.13; Al(s) 0.83 -1.68 0.18; Al(s) -0.08 2.44 0.20"}}, "run_times": ["a search for a fragment's poses with the learned potential PET-MAD (88 atoms): 131 s on 16 vCPUs (AMD EPYC).", "a search for a step's saddles with the learned potential PET-MAD (88 atoms): 923 s on 16 vCPUs (AMD EPYC).", "rev-vdW-DF2 search for a saddle and its ends in our DFT code, with the learned potential PET-MAD choosing the steps, 2 runs (88 atoms): 425 to 490 s each on 16 vCPUs (AMD EPYC).", "rev-vdW-DF2 relaxation of a slab in our DFT code (84 atoms): 28 s on 16 vCPUs (AMD EPYC).", "rev-vdW-DF2 single point on a slab in our DFT code, with a search for lower electronic states, 3 runs (84 to 88 atoms): 19 to 316 s each on 16 vCPUs (AMD EPYC).", "r²SCAN+rVV10 single point on a slab in our DFT code, with a search for lower electronic states, 2 runs (84 to 88 atoms): 89 to 209 s each on 16 vCPUs (AMD EPYC).", "optB88-vdW single point on a slab in our DFT code, with a search for lower electronic states, 2 runs (84 to 88 atoms): 42 to 47 s each on 16 vCPUs (AMD EPYC).", "RPBE single point on a slab in our DFT code, with a search for lower electronic states, 2 runs (84 to 88 atoms): 21 to 42 s each on 16 vCPUs (AMD EPYC).", "searches for saddles and their ends with a learned potential, and not DFT (88 atoms): 7 s on one shared H100.", "rev-vdW-DF2 force constants of an adsorbate by finite differences in our DFT code (88 atoms): 363 s on 16 vCPUs (AMD EPYC)."]}